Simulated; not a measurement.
{"formula": "Pb3O4", "space_group": "P4_2/mbc", "property": "point defect", "of": {"defect": "Cl on O's site", "site": ["O", "8h", 0.0945, 0.6342, 0]}, "method": {"name": "HSE06 supercell at one k-point, with the atoms held where r²SCAN left them after a search in PBEsol, and corrected for its size", "program": "VASP 6.6.1, with our DFT code for the band gap and the permittivities, and pydefect 0.10.1 for the correction", "known_error": "Twenty donors' levels were 0.13 eV from measured ones on average, but the eight deeper than 0.1 eV were 0.3 off and the worst 1.2."}, "notes": ["Only the nearest neighbours are listed, so longer bonds may be left out.", "The remaining notes are on the crystal's structure and ground state.", "The gap in r²SCAN is typically 20 to 30% too narrow, by our tests."], "caution": "Some of these results are doubtful; see the notes after them.", "values": {"host_band_gap_eV": 2.09, "stable_charges": null, "transition_levels": [{"charges": "+1/-1", "above_valence_band_eV": null, "below_conduction_band_eV": null}]}, "structure": {"cell": {"a": 8.902, "c": 6.631}, "sites": [["Pb", "4d", 0, 0.5, 0.25], ["Pb", "8h", 0.1453, 0.1641, 0], ["O", "8g", 0.3289, 0.8289, 0.25], ["O", "8h", 0.0945, 0.6342, 0]], "relaxed_in": "r²SCAN", "starting_structure": "a measured one from the Crystallography Open Database"}, "ground_state": {"method": "r²SCAN", "program": "our DFT code", "energy_above_hull_meV_per_atom": 0, "magnetic_order": "none"}, "notes_on_the_results": {"notes": ["Charges from +1 to −1 were calculated, in a supercell of 56 atoms whose images lie 11.1 Å apart. There, at one mean-value k-point, away from Γ, VASP relaxed ten defect structures with PBEsol, and then, with r²SCAN, the best at each charge that the defect held. A relaxation stops, often at its first step in the second functional, once it is predicted to gain under 4 meV more in the first or 8 meV in the second, and that gain is counted. One that runs out of steps may have up to 50 meV left. The size correction (after Kumagai and Oba) uses a static permittivity of 14.4 to 16.2 by axis. Of two sites it is on the one that is lowest at a charge of +1, by 0.23 eV in PBEsol. Its other charges were started only there, and on another site its levels may differ.", "VASP then ran HSE06 on four of the defect's structures and on the perfect cell, with the atoms held. Those are the states that were stable in r²SCAN or might become so, and the hybrid hasn't tested any other charge. The valence-band top is the perfect cell's highest level, moved by r²SCAN's step from its k-point to the true top, and the gap of 2.1 eV is HSE06's by our DFT code. These values leave out spin–orbit coupling, which narrows the ground state's gap by 0.04 eV.", "As the Fermi level rises through the gap, the defect's charge seems to go from +1 to −1. (+1/−1) isn't settled: at a charge of 0, the study in r²SCAN, with self-interaction taken out, traps its electron, and the hybrid binds it less than that study does, and by under 0.6 eV if at all, on a structure from that study. Whatever that state's energy, the charges +1 and −1 cross 1.90 eV above the valence-band top and 0.20 eV below the conduction-band bottom, so the donor level is at least that deep. The charge of −1 may not be stable at all, since the state at a charge of 0 may lie lower.", "Counting from the valence-band top, the study from r²SCAN's energies, in the same gap, has (+1/0) at 1.66 eV; (0/−1) unsettled at 1.92 eV. That study's energy at a charge of 0 isn't plain r²SCAN's, whose self-interaction tends to spread a carrier. The trapped electron's energy is taken from its orbital, as calculated in the same structure without that carrier. Not all of that study's levels are settled.", "At a charge of +1, it has 4 Pb at 2.73 to 3.05 Å and 4 O at 3.04 to 3.16 Å, where O had 4 Pb at 2.21 to 2.79 Å and 4 O at 2.91 to 3.18 Å, and lies 0.5 Å off the site, and one Pb atom has moved 0.8 Å away from the defect's site. At a charge of −1, it has 5 Pb at 2.80 to 3.14 Å and 4 O at 2.87 to 3.30 Å, where O had 4 Pb at 2.21 to 2.79 Å and 3 O at 2.91 to 3.35 Å, and lies 0.9 Å off the site, and one O atom has moved 1.0 Å away from the defect's site.", "With self-interaction taken out, the study in r²SCAN traps an electron 0.43 eV from the conduction-band bottom, at a charge of 0. Methods can differ by half an eV or more on such a carrier, even on one structure.", "These further numbers aren't settled. A state at a charge of 0 isn't counted, since a carrier is bound less than in r²SCAN with its self-interaction taken out. If it is counted, then by HSE06's own states, at +1, 0 and −1, the metastable (+1/0) lies 0.02 eV below the conduction-band bottom."]}, "run_times": {"this_property": ["Our DFT code, r²SCAN single point (28 atoms, 16 k-points): 15 s on 4 vCPUs (Intel Xeon 6975P-C).", "Our DFT code, HSE06 single point (28 atoms, 16 k-points): 82 s on 16 vCPUs (AMD EPYC).", "Our DFT code, r²SCAN single point with band energies (28 atoms, 54 k-points, bands at 4 k-points): 45 s on 4 vCPUs (Intel Xeon Platinum 8375C).", "Our DFT code, r²SCAN DFPT Γ-point phonons, permittivity and Born charges with their ground state (28 atoms, 36 k-points, further k-points of its own for the field's response): 6.3 min on 4 vCPUs (Intel Xeon 6975P-C).", "pydefect, finite-size charge corrections, 16 runs: 2 to 3 s each on 4 vCPUs, summing to 37 s.", "Its runs, timed or not, include those on the perfect crystal, and the semilocal search for the defect's structures."]}}